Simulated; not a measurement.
{"series": "recombinative desorption, as the reaction changes (crystal: AlSb; face: (110); cover of the other sites: none; site: two bonded surface atoms)", "what_changes": "the reaction", "about": "These values are gathered from the members' own records, and the series may have further members that aren't given here. A pair of members is compared in the methods that have both. The methods disagree on it if two put it in opposite orders, each by more than any stated margin, and it's otherwise too close to tell if one is within that margin. Signs are counted likewise. A percentage is null where the mean size is within the margin. Agreement between methods doesn't show that they're right.", "quantities": [{"quantity": "the barrier from the lowest earlier minimum on the surface to the saddle, in eV", "methods_and_checks": ["Plane-wave PAW DFT on slabs in the DFT code, with no zero-point terms. A learned potential proposed the structures, r²SCAN+rVV10 converged them, and any other method is a single point on those. This sort of step missed our check against measurements. Against 6 measured barriers to the desorption of H₂ from Si, Ge and diamond, and of HCl and HBr from Ge, with zero-point terms added and the lowest of our mechanisms for each, r²SCAN+rVV10 was off by 0.33 eV on average (15% of their mean size), and too high in 4. On the same structures the error was 0.34 eV (15%) in HSE06-D3(BJ), 0.43 eV (19%) in rev-vdW-DF2, 0.49 eV (21%) in RPBE. Of 8 differences over 0.3 eV between those cases, r²SCAN+rVV10 had the right sign in 8, and was off by 0.63 eV (39%) on average. Most of the references rest on desorption peaks with an assumed prefactor, and are uncertain by about 15%. The largest misses, on diamond, are each for one mechanism. RPBE has no dispersion term, so can put a state that dispersion binds, as it does a large adsorbed molecule, far too high. The methods' agreement is therefore also counted without it."], "members": [{"member": "CH₃* + H* → CH₄(g), at two bonded surface atoms (Al–CH₃ and Sb–H)", "r²SCAN+rVV10": 1.21, "HSE06-D3(BJ)": 1.31, "rev-vdW-DF2": 1.14, "RPBE": 1.17, "ωB97M-V": 1.53}, {"member": "Cl* + H* → HCl(g), at two bonded surface atoms (Al–Cl and Sb–H)", "r²SCAN+rVV10": 1.45, "HSE06-D3(BJ)": 1.52, "rev-vdW-DF2": 1.34, "RPBE": 1.33, "ωB97M-V": 1.74}, {"member": "C₂H₅* + H* → C₂H₆(g), at two bonded surface atoms (Al–C₂H₅ and Sb–H)", "r²SCAN+rVV10": 1.1, "HSE06-D3(BJ)": 1.21, "rev-vdW-DF2": 1.05, "RPBE": 1.1, "ωB97M-V": 1.43}, {"member": "H* + H* → H₂(g), at two bonded surface atoms (Al–H and Sb–H)", "r²SCAN+rVV10": 0.97, "HSE06-D3(BJ)": 1.07, "rev-vdW-DF2": 0.91, "RPBE": 0.89, "ωB97M-V": 1.28}], "agreement": {"margin": 0.03, "all methods but RPBE": {"on_each_member's_sign": {"agree": 4, "disagree": 0}, "on_each_pair's_order": {"agree": 6, "disagree": 0}}, "all methods": {"on_each_member's_sign": {"agree": 4, "disagree": 0}, "on_each_pair's_order": {"agree": 6, "disagree": 0}}, "HSE06-D3(BJ) against r²SCAN+rVV10": {"on_each_member's_sign": {"agree": 4, "disagree": 0}, "on_each_pair's_order": {"agree": 6, "disagree": 0}, "mean_difference": 0.095, "mean_absolute_difference_as_percent_of_the_mean_size": 8.0, "mean_absolute_difference_in_changes_between_members_as_percent_of_their_mean_size": 7.7}, "rev-vdW-DF2 against r²SCAN+rVV10": {"on_each_member's_sign": {"agree": 4, "disagree": 0}, "on_each_pair's_order": {"agree": 6, "disagree": 0}, "mean_difference": -0.0725, "mean_absolute_difference_as_percent_of_the_mean_size": 6.1, "mean_absolute_difference_in_changes_between_members_as_percent_of_their_mean_size": 12.3}, "ωB97M-V against r²SCAN+rVV10": {"on_each_member's_sign": {"agree": 4, "disagree": 0}, "on_each_pair's_order": {"agree": 6, "disagree": 0}, "mean_difference": 0.312, "mean_absolute_difference_as_percent_of_the_mean_size": 26.4, "mean_absolute_difference_in_changes_between_members_as_percent_of_their_mean_size": 8.4}, "RPBE against r²SCAN+rVV10": {"on_each_member's_sign": {"agree": 4, "disagree": 0}, "on_each_pair's_order": {"agree": 6, "disagree": 0}, "mean_difference": -0.06, "mean_absolute_difference_as_percent_of_the_mean_size": 5.1, "mean_absolute_difference_in_changes_between_members_as_percent_of_their_mean_size": 25.8}}}, {"quantity": "the largest rise on the whole way from the reactants to the products, any desorption included, in eV", "methods_and_checks": ["Plane-wave PAW DFT on slabs in the DFT code, with no zero-point terms. A learned potential proposed the structures, r²SCAN+rVV10 converged them, and any other method is a single point on those. This sort of step missed our check against measurements. Against 6 measured barriers to the desorption of H₂ from Si, Ge and diamond, and of HCl and HBr from Ge, with zero-point terms added and the lowest of our mechanisms for each, r²SCAN+rVV10 was off by 0.33 eV on average (15% of their mean size), and too high in 4. On the same structures the error was 0.34 eV (15%) in HSE06-D3(BJ), 0.43 eV (19%) in rev-vdW-DF2, 0.49 eV (21%) in RPBE. Of 8 differences over 0.3 eV between those cases, r²SCAN+rVV10 had the right sign in 8, and was off by 0.63 eV (39%) on average. Most of the references rest on desorption peaks with an assumed prefactor, and are uncertain by about 15%. The largest misses, on diamond, are each for one mechanism. RPBE has no dispersion term, so can put a state that dispersion binds, as it does a large adsorbed molecule, far too high. The methods' agreement is therefore also counted without it."], "members": [{"member": "CH₃* + H* → CH₄(g), at two bonded surface atoms (Al–CH₃ and Sb–H)", "r²SCAN+rVV10": 1.21, "HSE06-D3(BJ)": 1.31, "rev-vdW-DF2": 1.14, "RPBE": 1.17, "ωB97M-V": 1.53}, {"member": "Cl* + H* → HCl(g), at two bonded surface atoms (Al–Cl and Sb–H)", "r²SCAN+rVV10": 1.67, "HSE06-D3(BJ)": 1.71, "rev-vdW-DF2": 1.51, "RPBE": 1.33, "ωB97M-V": 1.74}, {"member": "C₂H₅* + H* → C₂H₆(g), at two bonded surface atoms (Al–C₂H₅ and Sb–H)", "r²SCAN+rVV10": 1.1, "HSE06-D3(BJ)": 1.21, "rev-vdW-DF2": 1.05, "RPBE": 1.1, "ωB97M-V": 1.43}, {"member": "H* + H* → H₂(g), at two bonded surface atoms (Al–H and Sb–H)", "r²SCAN+rVV10": 0.97, "HSE06-D3(BJ)": 1.07, "rev-vdW-DF2": 0.91, "RPBE": 0.89, "ωB97M-V": 1.28}], "agreement": {"margin": 0.03, "all methods but RPBE": {"on_each_member's_sign": {"agree": 4, "disagree": 0}, "on_each_pair's_order": {"agree": 6, "disagree": 0}}, "all methods": {"on_each_member's_sign": {"agree": 4, "disagree": 0}, "on_each_pair's_order": {"agree": 6, "disagree": 0}}, "HSE06-D3(BJ) against r²SCAN+rVV10": {"on_each_member's_sign": {"agree": 4, "disagree": 0}, "on_each_pair's_order": {"agree": 6, "disagree": 0}, "mean_difference": 0.0875, "mean_absolute_difference_as_percent_of_the_mean_size": 7.1, "mean_absolute_difference_in_changes_between_members_as_percent_of_their_mean_size": 9.5}, "rev-vdW-DF2 against r²SCAN+rVV10": {"on_each_member's_sign": {"agree": 4, "disagree": 0}, "on_each_pair's_order": {"agree": 6, "disagree": 0}, "mean_difference": -0.085, "mean_absolute_difference_as_percent_of_the_mean_size": 6.9, "mean_absolute_difference_in_changes_between_members_as_percent_of_their_mean_size": 15.4}, "ωB97M-V against r²SCAN+rVV10": {"on_each_member's_sign": {"agree": 4, "disagree": 0}, "on_each_pair's_order": {"agree": 6, "disagree": 0}, "mean_difference": 0.258, "mean_absolute_difference_as_percent_of_the_mean_size": 20.8, "mean_absolute_difference_in_changes_between_members_as_percent_of_their_mean_size": 35.7}, "RPBE against r²SCAN+rVV10": {"on_each_member's_sign": {"agree": 4, "disagree": 0}, "on_each_pair's_order": {"agree": 6, "disagree": 0}, "mean_difference": -0.115, "mean_absolute_difference_as_percent_of_the_mean_size": 9.3, "mean_absolute_difference_in_changes_between_members_as_percent_of_their_mean_size": 48.0}}}, {"quantity": "the reaction energy, in eV", "methods_and_checks": ["Plane-wave PAW DFT on slabs in the DFT code, with no zero-point terms. A learned potential proposed the structures, r²SCAN+rVV10 converged them, and any other method is a single point on those. This sort of step missed our check against measurements. Against 6 measured barriers to the desorption of H₂ from Si, Ge and diamond, and of HCl and HBr from Ge, with zero-point terms added and the lowest of our mechanisms for each, r²SCAN+rVV10 was off by 0.33 eV on average (15% of their mean size), and too high in 4. On the same structures the error was 0.34 eV (15%) in HSE06-D3(BJ), 0.43 eV (19%) in rev-vdW-DF2, 0.49 eV (21%) in RPBE. Of 8 differences over 0.3 eV between those cases, r²SCAN+rVV10 had the right sign in 8, and was off by 0.63 eV (39%) on average. Most of the references rest on desorption peaks with an assumed prefactor, and are uncertain by about 15%. The largest misses, on diamond, are each for one mechanism. RPBE has no dispersion term, so can put a state that dispersion binds, as it does a large adsorbed molecule, far too high. The methods' agreement is therefore also counted without it."], "members": [{"member": "CH₃* + H* → CH₄(g), at two bonded surface atoms (Al–CH₃ and Sb–H)", "r²SCAN+rVV10": -0.09, "HSE06-D3(BJ)": -0.02, "rev-vdW-DF2": -0.18, "RPBE": -0.54, "ωB97M-V": 0.01}, {"member": "Cl* + H* → HCl(g), at two bonded surface atoms (Al–Cl and Sb–H)", "r²SCAN+rVV10": 1.67, "HSE06-D3(BJ)": 1.71, "rev-vdW-DF2": 1.51, "RPBE": 1.14, "ωB97M-V": 1.72}, {"member": "C₂H₅* + H* → C₂H₆(g), at two bonded surface atoms (Al–C₂H₅ and Sb–H)", "r²SCAN+rVV10": -0.12, "HSE06-D3(BJ)": -0.03, "rev-vdW-DF2": -0.19, "RPBE": -0.66, "ωB97M-V": -0.01}, {"member": "H* + H* → H₂(g), at two bonded surface atoms (Al–H and Sb–H)", "r²SCAN+rVV10": 0.09, "HSE06-D3(BJ)": 0.16, "rev-vdW-DF2": -0.01, "RPBE": -0.18, "ωB97M-V": 0.19}], "agreement": {"margin": 0.03, "all methods but RPBE": {"on_each_member's_sign": {"agree": 1, "disagree": 0, "too_close_to_tell": 3}, "on_each_pair's_order": {"agree": 5, "disagree": 0, "too_close_to_tell": 1}}, "all methods": {"on_each_member's_sign": {"agree": 1, "disagree": 1, "too_close_to_tell": 2}, "on_each_pair's_order": {"agree": 5, "disagree": 0, "too_close_to_tell": 1}}, "HSE06-D3(BJ) against r²SCAN+rVV10": {"on_each_member's_sign": {"agree": 2, "disagree": 0, "too_close_to_tell": 2}, "on_each_pair's_order": {"agree": 5, "disagree": 0, "too_close_to_tell": 1}, "mean_difference": 0.0675, "mean_absolute_difference_as_percent_of_the_mean_size": 13.7, "mean_absolute_difference_in_changes_between_members_as_percent_of_their_mean_size": 2.7}, "rev-vdW-DF2 against r²SCAN+rVV10": {"on_each_member's_sign": {"agree": 3, "disagree": 0, "too_close_to_tell": 1}, "on_each_pair's_order": {"agree": 5, "disagree": 0, "too_close_to_tell": 1}, "mean_difference": -0.105, "mean_absolute_difference_as_percent_of_the_mean_size": 21.3, "mean_absolute_difference_in_changes_between_members_as_percent_of_their_mean_size": 5.0}, "ωB97M-V against r²SCAN+rVV10": {"on_each_member's_sign": {"agree": 2, "disagree": 0, "too_close_to_tell": 2}, "on_each_pair's_order": {"agree": 5, "disagree": 0, "too_close_to_tell": 1}, "mean_difference": 0.09, "mean_absolute_difference_as_percent_of_the_mean_size": 18.3, "mean_absolute_difference_in_changes_between_members_as_percent_of_their_mean_size": 3.2}, "RPBE against r²SCAN+rVV10": {"on_each_member's_sign": {"agree": 3, "disagree": 1}, "on_each_pair's_order": {"agree": 5, "disagree": 0, "too_close_to_tell": 1}, "mean_difference": -0.448, "mean_absolute_difference_as_percent_of_the_mean_size": 90.9, "mean_absolute_difference_in_changes_between_members_as_percent_of_their_mean_size": 16.0}}}]}